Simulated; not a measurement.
{"formula": "Ba3Si5", "space_group": "Cmcm", "property": "orbital make-up of the electronic states", "method": {"name": "r²SCAN, with Löwdin's projections of the states", "program": "our DFT code", "known_error": "In our tests on 61 crystals, our DFT code and VASP agreed within 0.05 eV on a centre and 1 point on a share nine times in ten, but another choice of orbitals often changes a share by 10 to 60% of itself, and typically moves a centre by 0.1 eV, or by 0.3 for an early metal's d and 0.7 for a metal's p."}, "notes": ["Our DFT code projects the states on free atoms' orbitals, made orthogonal by Löwdin's method, and our own script averages over energy, so counts and shares are approximate.", "A shell's centre is the mean energy of the middle 80% of its filled states, over all its element's atoms, and its marks are the means around their 10% and 90% points. Its count includes its share of the bonds, so a formally empty shell has one too.", "Energies are from the Fermi level, and states are counted down to −17 eV. A shell may have gaps between its marks, so its centre is a mean and needn't be a level. Weight in a distant band can pull a mark far out, and the centre too.", "Densities of states are of both spins, and are converged to about 5%, except beside narrow peaks and in dips. Those at the Fermi level are averaged over about 0.1 eV, so beside a steep edge they take in its tail.", "The rest of the states lies in shells that aren't named, such as most elements' outer s, or in no orbital, as between the atoms. Most metals' empty p shells aren't projected on, so their neighbours' counts and shares take in part of that weight.", "The empty d shell of Ba is projected on for the shares, and not for the counts.", "The d shell of Ba is wide enough to take in part of the neighbours' states, so its weight at the Fermi level can be too high.", "These states are calculated without spin–orbit coupling, which would split Ba 5p."], "values": {"filled_shells": {"Ba 5p": {"electrons_per_atom": 6.0, "centre_eV": -13.92, "lower_mark_eV": -14.2, "upper_mark_eV": -13.3}, "Si 3p": {"electrons_per_atom": 3.2, "centre_eV": -3.09, "lower_mark_eV": -9.0, "upper_mark_eV": -0.9}}, "states_at_the_fermi_level_per_eV_per_atom": 0.44, "mean_states_per_eV_per_atom_in_ranges_from_the_fermi_level": {"−1.5 to 0 eV": 0.39, "−0.3 to 0 eV": 0.53, "0 to 0.3 eV": 0.36, "0 to 1.5 eV": 0.46}, "shares_at_the_fermi_level_percent": {"Ba 5d": 47, "Si 3p": 45, "the rest": 8}, "states_at_the_fermi_level_per_eV_per_atom_of_its_element": {"Ba 5d": 0.54, "Si 3p": 0.31}}, "structure": {"cell": {"a": 10.197, "b": 8.612, "c": 10.22}, "sites": [["Ba", "4c", 0, 0.1592, 0.25], ["Ba", "8e", 0.2881, 0, 0], ["Si", "4c", 0, 0.5832, 0.25], ["Si", "8f", 0, 0.2077, 0.5816], ["Si", "8g", 0.1711, 0.7838, 0.25]], "relaxed_in": "r²SCAN", "starting_structure": "a calculated one, made by putting other elements into a structure from the Materials Project or the Crystallography Open Database and relaxing it with the learned potential PET-OMat"}, "ground_state": {"method": "r²SCAN", "program": "our DFT code", "energy_above_hull_meV_per_atom": 2, "magnetic_order": "none"}, "notes_on_the_results": {"notes": ["Within 1.5 eV of the Fermi level the density of states, per eV and atom and averaged over about 0.1 eV, is highest (0.99) at the lower end of that range. Within 1.5 eV of the Fermi level it is lowest (0.053) at −0.80 eV."]}, "run_times": {"this_property": ["Our DFT code, r²SCAN single point with density of states, 2 runs (16 atoms, 144 k-points, 700-point k-mesh for the density of states): 33 to 39 s each on 16 vCPUs (AMD EPYC).", "Of these, the runs added for the analysis of the shells (methods run: r²SCAN) used 10 vCPU-minutes.", "Of these, the runs added for the analysis of the Fermi level (methods run: r²SCAN) used 8.8 vCPU-minutes.", "A calculation may also rest on runs that weren't added for it."]}}